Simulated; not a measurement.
{"formula": "Y2W2O7(TeO3)2", "space_group": "P-1", "property": "relaxed structure and formation energy", "method": {"name": "r²SCAN", "program": "our DFT code", "known_error": "On oxides and halides in our tests, it missed measured formation enthalpies by 0.07 eV per atom and volumes by 1% on average. Its competing phases and elements may have used any of our builds. Put on one zero, their energies agreed within 0.13 meV per atom in nine of ten, but about one magnetic run in fifty ended in another state."}, "notes": ["A learned potential took the relaxation's first steps, and DFT finished it. No distortion of lower symmetry was looked for, except any that an order of spins or orbitals brings, so the crystal may be unstable against one.", "The values with spin–orbit coupling rest on a further run, with no atom moved. All the others leave it out. In our tests on six compounds, our DFT code and VASP differed by 0.01 eV per atom on average in the coupling's effect on the formation energy.", "The hull is built from a list of measured and predicted phases of these elements, in the same method. Most of those were relaxed by a learned potential and then loosely by DFT, which in a few left the potential's cell as it was.", "In our tests the cohesive energies of 22 transition metals missed by 0.4 eV per atom on average, and a compound carries its elements' errors in proportion.", "A label such as Y1 counts that element's sites, in the structure's order.", "Our list of phases has no other structure of this formula, so none was compared.", "In a wide-gap oxide of Ti, V, Nb, Ta, Mo or W, the gap in r²SCAN is typically 0 to 15% below the measured edge of absorption, by our tests."], "values": {"formation_energy_eV_per_atom": -2.419, "energy_above_hull_meV_per_atom": 0, "cohesive_energy_eV_per_atom": 5.87, "band_gap_eV": 3.54, "gap_is_direct": false, "least_direct_gap_eV": 3.6, "density_g_per_cm3": 6.64, "volume_Å3_per_atom": 13.27, "magnetic_order": "none", "formation_energy_with_spin_orbit_eV_per_atom": -2.408, "band_gap_with_spin_orbit_eV": 3.51, "least_direct_gap_with_spin_orbit_eV": 3.57, "dimensions_of_bonding": 3, "is_polar": false, "nearest_neighbours_Å": {"W–O": 1.74, "Te–O": 1.85, "Y–O": 2.26}, "neighbours": {"Y1": "9 O at 2.30 to 2.61 Å", "Y2": "8 O at 2.26 to 2.56 Å [1 more O at 3.44 Å]", "W1": "6 O (4 at 1.76 to 1.92 and 2 at 2.17 to 2.21 Å) [WO₆ octahedron, uneven bonds, angles 73 to 111°]", "W2": "6 O at 1.74 to 2.33 Å [WO₆ octahedron, uneven bonds, angles 75 to 103°]", "Te1": "4 O (3 at 1.87 to 1.96 and 1 at 2.47 Å) [TeO₃ trigonal pyramid]", "Te2": "3 O (1 at 1.85, 1 at 1.87 and 1 at 1.93 Å) [TeO₃ trigonal pyramid]", "O1 and O4": "1 W at 1.74 to 1.76 Å and 1 Y at 2.30 to 2.31 Å", "O2, O3 and O5": "1 Te at 1.85 to 1.87 Å and 2 Y at 2.26 to 2.56 Å", "O6 and O12": "1 Te at 1.91 to 1.96 Å, 1 W at 2.17 to 2.33 Å and 1 Y at 2.31 to 2.49 Å", "O7 and O9": "1 W at 1.78 Å and 1 Y at 2.61 Å", "O8": "2 W at 1.92 and 2.10 Å (105° apart) and 1 Y at 2.41 Å", "O10": "1 W at 1.91 Å, 2 Y at 2.41 and 2.47 Å and 1 Te at 2.47 Å", "O11": "2 W at 1.84 and 2.21 Å and 1 Y at 2.40 Å", "O13": "1 Te at 1.93 Å, 1 W at 2.01 Å (Te–O–W 124°) and 1 Y at 2.40 Å"}, "shortest_distances_of_other_pairs_Å": {"W–W": 3.2, "Y–W": 3.49, "Y–Y": 3.88}, "lowest_mixture_of_other_formulas": [{"formula": "Y2Te4O11", "space_group": "C2/c", "share_of_atoms": 0.447, "formation_energy_eV_per_atom": -1.995, "structure_is_from": "the Materials Project"}, {"formula": "Y2W3O12", "space_group": "C2/c", "share_of_atoms": 0.447, "formation_energy_eV_per_atom": -2.866, "structure_is_by_analogy": true}, {"formula": "WO3", "space_group": "P-1", "share_of_atoms": 0.105, "formation_energy_eV_per_atom": -2.313, "structure_is_from": "the Materials Project"}], "energy_above_that_mixture_meV_per_atom": -2}, "structure": {"cell": {"a": 6.509, "b": 6.869, "c": 11.413, "alpha": 90.39, "beta": 98.11, "gamma": 93.61}, "sites": [["Y", "2i", 0.1279, 0.382, 0.3622], ["Y", "2i", 0.2749, 0.8682, 0.8845], ["W", "2i", 0.2461, 0.8917, 0.187], ["W", "2i", 0.3845, 0.3642, 0.6996], ["Te", "2i", 0.2526, 0.3936, 0.0467], ["Te", "2i", 0.3346, 0.8138, 0.562], ["O", "2i", 0.0215, 0.0904, 0.8596], ["O", "2i", 0.075, 0.3286, 0.1575], ["O", "2i", 0.1204, 0.6457, 0.4894], ["O", "2i", 0.1437, 0.4437, 0.7218], ["O", "2i", 0.179, 0.8378, 0.687], ["O", "2i", 0.234, 0.6766, 0.0461], ["O", "2i", 0.2852, 0.0579, 0.3097], ["O", "2i", 0.2926, 0.6631, 0.2798], ["O", "2i", 0.3153, 0.2474, 0.559], ["O", "2i", 0.3477, 0.0512, 0.0685], ["O", "2i", 0.4182, 0.1556, 0.799], ["O", "2i", 0.483, 0.5831, 0.8568], ["O", "2i", 0.5003, 0.3965, 0.3755]], "relaxed_in": "r²SCAN", "before_relaxation": {"source": "a guess, made by putting other elements into another crystal's structure, and relaxing or resizing it with learned potentials", "space_group": "P-1", "cell": {"a": 6.502, "b": 6.852, "c": 11.396, "alpha": 90.22, "beta": 98.26, "gamma": 93.61}, "sites": [["Y", "2i", 0.1278, 0.3783, 0.3636], ["Y", "2i", 0.2723, 0.8679, 0.8846], ["W", "2i", 0.2488, 0.8907, 0.1869], ["W", "2i", 0.3841, 0.3649, 0.6983], ["Te", "2i", 0.2523, 0.3909, 0.0462], ["Te", "2i", 0.3357, 0.8178, 0.5611], ["O", "2i", 0.0187, 0.0896, 0.8591], ["O", "2i", 0.075, 0.3256, 0.1587], ["O", "2i", 0.12, 0.6465, 0.4881], ["O", "2i", 0.1445, 0.4469, 0.7212], ["O", "2i", 0.1774, 0.8433, 0.686], ["O", "2i", 0.2321, 0.6766, 0.0462], ["O", "2i", 0.2911, 0.0547, 0.311], ["O", "2i", 0.2944, 0.6599, 0.2795], ["O", "2i", 0.3142, 0.2465, 0.558], ["O", "2i", 0.349, 0.0512, 0.0681], ["O", "2i", 0.4165, 0.1567, 0.799], ["O", "2i", 0.4801, 0.5839, 0.8581], ["O", "2i", 0.4998, 0.3951, 0.3755]]}}, "notes_on_the_results": {"notes": ["Through its 9 O, Y1 shares edges with 2 Y, 1 W and 1 Te, and corners with 4 W and 3 Te. Through its 8 O, Y2 shares edges with 2 Y, 2 W and 1 Te, and corners with 3 W and 4 Te. Through its 6 O, W1 shares edges with 2 Y and 1 W, and corners with 3 Y and 2 Te. Through its 6 O, W2 shares edges with 1 Y and 1 W, and corners with 4 Y and 2 Te. Through its 4 O, Te1 shares an edge with 1 Y, and corners with 4 Y and 3 W. Through its 3 O, Te2 shares an edge with 1 Y, and corners with 3 Y and 1 W.", "The formation energy is relative to hcp Y (ferromagnetic in r²SCAN, unlike the real metal; the moments lower that metal by about 40 meV per Y atom), bcc W, trigonal Te and O₂ molecules.", "The relaxed crystal is itself among the listed phases, one built by analogy with a form of Nd₂W₂Te₂O₁₃.", "No moments survive from a start with parallel spins.", "The band gap is indirect, from the zone-boundary point k = (0, 0.5, −0.5) to a point near k = (0.4, −0.29, 0.12). The least direct gap lies at a point near k = (0.16, −0.38, 0.45). Here k is in the reciprocal axes of the conventional cell."]}, "run_times": {"relaxation_and_ground_state": ["The learned potential PET-MAD, first guess at the structure, which DFT may not use (38 atoms): 23 s on 4 vCPUs (AMD EPYC).", "Our DFT code, r²SCAN single point, 2 runs (38 atoms): 25 s (24 k-points, spin-polarised) and 33 s (80 k-points) on 16 vCPUs (Intel Xeon).", "Our DFT code, r²SCAN single point (38 atoms, 12 k-points): 42 s on 4 vCPUs (Intel Xeon).", "Our DFT code, r²SCAN relaxation (38 atoms, 24 k-points, 8 steps): 46 s on 16 vCPUs (Intel Xeon).", "Our DFT code, r²SCAN single point with band energies, 3 runs (38 atoms, 24 k-points): from 17 s (bands at 15 k-points) to 66 s (bands at 91 k-points) on 16 vCPUs (Intel Xeon), summing to 2.4 min.", "Our DFT code, r²SCAN+SOC single point with band energies (38 atoms, 12 k-points, bands at 16 k-points): 65 s on 16 vCPUs (Intel Xeon).", "Together these used 88 vCPU-minutes."]}}